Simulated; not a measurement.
{"formula": "YMnTe3", "space_group": "P2_1/m", "property": "lattice thermal conductivity", "of": {"temperature_K": 300}, "method": {"name": "the phonons' Boltzmann equation with three-phonon, four-phonon and isotope scattering but none by electrons or spins, and wave-like tunnelling between branches, on forces from r²SCAN+rVV10", "program": "The DFT code, phono3py 4.13 and FourPhonon 1.3, with our own scripts for the force constants", "known_error": "In our test on six metals, against the lattice's part in published calculations that have the electrons' scattering, three came within 15% and three were about 2 to 4 times too high, and four carbides and nitrides that we checked for their high values were 4 to 9 times too high."}, "notes": ["The crystal is taken as perfectly ordered, and any mixing of its elements on one kind of site, as in a solid solution, would usually lower the conductivity, and greatly if their masses differ widely.", "The conductivity is a mean over directions, for the perfect lattice as it is at 0 K, whether or not that survives to this temperature.", "The force constants were fitted to the forces in 142 randomly displaced supercells, without the long-range forces of Born charges, which need a gap.", "The forces are those of the ferromagnetic state that was calculated, at 0 K. Heat that the spins carry is left out, and so is their scattering of phonons. That scattering would lower the lattice's part, above all where the spins are disordered.", "The strongest bonds set the cubic forces' share, which says little of a loosely held atom.", "The carriers' medians are weighted by the heat that each mode carries, and that of the free path needn't be the product of the other two. These medians follow whichever modes still carry the heat, so more scattering can raise them.", "Branches are counted from the lowest at each wavevector.", "The phonons' mesh has 945 wavevectors, and a listed mode's share of the heat is that of all its equivalent wavevectors together. The modes nearest Γ also stand for the longer waves that the mesh misses, so their shares, and those of the lowest frequencies, depend on the mesh.", "Tunnelling between branches is in the conductivity, and is left out of the shares of the heat and of the medians.", "An element's sites are numbered in the order in which the structure lists them.", "The heat capacity and the diffusivity too are the vibrations' alone.", "The supercells' electrons are smeared by 0.2 eV, which weakens any anomaly that comes from the Fermi surface.", "Wavevectors q are in the reciprocal axes of the conventional cell.", "The values leave out spin–orbit coupling.", "The remaining notes are on the crystal's structure and ground state.", "r²SCAN+rVV10 can give a metal moments that are too large, or that the real one lacks, and can choose the wrong order."], "structure": {"cell": {"a": 7.858, "b": 4.198, "c": 8.562, "beta": 94.03}, "sites": [["Y", "2e", 0.1231, 0.25, 0.2852], ["Mn", "2e", 0.6466, 0.25, 0.1626], ["Te", "2e", 0.1214, 0.25, 0.9012], ["Te", "2e", 0.5982, 0.25, 0.8352], ["Te", "2e", 0.7764, 0.25, 0.4635]], "relaxed_in": "r²SCAN+rVV10", "starting_structure": "a calculated one from the Alexandria database"}, "values": {"conductivity_W_per_m_K": 1.4, "conductivity_by_axis_W_per_m_K": {"a": 0.99, "b": 1.8, "c": 1.5}, "isotopically_pure_conductivity_W_per_m_K": 1.4, "conductivity_in_100_nm_grains_W_per_m_K": 1.1, "conductivity_by_axis_within_one_100_nm_grain_W_per_m_K": {"a": 0.7, "b": 1.4, "c": 1.1}, "frequency_below_which_heat_is_carried_in_100_nm_grains_cm-1": {"50%": 45, "90%": 98}, "percent_of_heat_by_the_lowest_three_branches_in_100_nm_grains": 64, "lattice_thermal_diffusivity_mm2_per_s": 1.0, "isochoric_heat_capacity_MJ_per_m3_K": 1.43, "heat_carriers": {"median_free_path_nm": 18, "median_speed_km_per_s": 1.8, "median_lifetime_ps": 9.7, "percent_of_heat_capacity_that_carries_half_the_heat": 1.1}, "frequency_below_which_heat_is_carried_cm-1": {"50%": 35, "90%": 89}, "percent_of_heat_by_frequency_cm-1": {"0 to 20": 18, "20 to 40": 36, "40 to 60": 21, "60 to 80": 11, "80 to 100": 7, "100 to 120": 4, "over 120": 3}, "percent_of_heat_by_branch": {"1": 19, "2": 23, "3": 31, "4": 4, "5": 3, "6": 2, "7 to 30": 18}, "modes_that_carry_the_most_heat": [{"branch": 3, "at": "q = (0, 1/15, 0)", "equivalent_wavevectors": 2, "frequency_cm-1": 20, "speed_km_per_s": 3.7, "lifetime_ps": 57, "percent_of_heat": 3.6}, {"branch": 3, "at": "q = (1/9, 0, 0)", "equivalent_wavevectors": 2, "frequency_cm-1": 15, "speed_km_per_s": 3.2, "lifetime_ps": 90, "percent_of_heat": 3.5}, {"branch": 3, "at": "q = (0, 1/15, 1/7)", "equivalent_wavevectors": 4, "frequency_cm-1": 30, "speed_km_per_s": 3.7, "lifetime_ps": 25, "percent_of_heat": 2.7}, {"branch": 3, "at": "q = (0, 0, 1/7)", "equivalent_wavevectors": 2, "frequency_cm-1": 23, "speed_km_per_s": 4.0, "lifetime_ps": 29, "percent_of_heat": 2.3}, {"branch": 1, "at": "q = (1/9, 1/15, 0)", "equivalent_wavevectors": 4, "frequency_cm-1": 13, "speed_km_per_s": 1.8, "lifetime_ps": 77, "percent_of_heat": 1.9}, {"branch": 1, "at": "q = (1/9, 0, 0)", "equivalent_wavevectors": 2, "frequency_cm-1": 9, "speed_km_per_s": 1.8, "lifetime_ps": 120, "percent_of_heat": 1.5}, {"branch": 1, "at": "q = (0, 0, 1/7)", "equivalent_wavevectors": 2, "frequency_cm-1": 10, "speed_km_per_s": 1.8, "lifetime_ps": 90, "percent_of_heat": 1.5}, {"branch": 2, "at": "q = (1/9, 1/15, 0)", "equivalent_wavevectors": 4, "frequency_cm-1": 14, "speed_km_per_s": 1.9, "lifetime_ps": 52, "percent_of_heat": 1.4}], "heat_capacity_weighted_anharmonic_linewidth_percent_of_frequency": 2.8, "cubic_forces_at_classical_thermal_displacements_percent_of_harmonic": 22, "four_phonon_percent_of_heat_carrying_phonons_scattering": 6, "tunnelling_percent_of_conductivity": 9}, "ground_state": {"method": "r²SCAN+rVV10", "program": "dft", "energy_above_hull_meV_per_atom": 76, "magnetic_order": "ferromagnetic"}, "notes_on_the_results": {"notes": ["In r²SCAN+rVV10 the crystal has no gap, or one of under 0.1 eV. Heat that electrons carry, which is most of a good metal's, is left out, and so is their scattering of phonons. In our test, InAs, InSb and black phosphorus, whose calculated gaps are under 0.1 eV, came within 13% of their measured conductivities. Cu, TiC and θ-TaN came within 15% of the lattice's part in published calculations that have that scattering, but W was 4 times as high. Al was about 2 to 3.5 times as high as published even without it. TiN, HfN, TaC and NbC, which were checked for their high values, were 4 to 9 times as high as published lattice parts.", "The conductivity would be 7% higher without four-phonon scattering, and 1% lower in the relaxation-time approximation.", "Our own correction for the longest sound waves, which phono3py's mesh samples poorly, gives 11% of the conductivity.", "The grains' walls are taken to scatter every phonon. The conductivity in grains includes 0.13 W/(m K) of tunnelling, which was calculated again with the walls' scattering added to the modes' widths. The values by axis within one grain include tunnelling.", "Tunnelling isn't calculated again for the mean values without four-phonon scattering and with one isotope of each element, but is held at 0.13 W/(m K).", "By the fitted force constants, the lowest optical mode at Γ is 60 cm⁻¹, with 75% of its kinetic energy on Te (40% on Te3 and 26% on Te2), 14% on Y and 11% on Mn; and the lowest mode of the waves that double the cell, at q = (1/2, 0, 0), is 30 cm⁻¹, moving the atoms mostly along c, with 76% of its kinetic energy on Te (36% on Te1 and 27% on Te3) and 16% on Y. Under 40 cm⁻¹ the fit can be off by tens of cm⁻¹, and can hide a weak instability. A mode can be low because its atoms are heavy, so these shares needn't show which atom is held most loosely.", "A separate calculation of its harmonic spectrum, by frozen waves, found no imaginary mode at its own wavevectors."]}, "run_times": {"this_property": ["Drawing of randomly displaced supercells: 1 s on 4 vCPUs (Intel Xeon).", "r²SCAN+rVV10 single point, 146 runs (spin-polarised): from 18 s (40 atoms, 12 k-points) to 2.9 min (50 atoms, 24 k-points) on 16 vCPUs, summing to 2.6 h.", "phono3py and FourPhonon, phonon Boltzmann transport with three-phonon scattering and randomly sampled four-phonon processes, after a fit of force constants to given forces (10 atoms, 945 three-phonon q-points): 3.5 min on 16 vCPUs (AMD EPYC).", "Together these used 42 vCPU-hours."]}}